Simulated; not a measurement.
{"film": "amorphous In–Zn oxide (In:Zn = 1:5)", "defect": "two H in an oxygen vacancy", "method": "Plane-wave PAW DFT in VASP 6.6.1, with the potentials In_d, Ga_d_GW, Zn, O and H, at 450 eV, in a periodic amorphous cell of about 72 metal atoms, made self-consistent at the one k-point (¼, ¼, ¼). Each run begins with a rough one in PBEsol, which in a charged cell gives a BRMIX warning, as it starts from neutral atoms. Every run is a single point at a structure that r²SCAN relaxed in our DFT code, in a cell that a learned potential had quenched. A defect's structure is a minimum from a search about one site. It needn't be the lowest there, nor its charge the stable one. The cell has one defect for about 100 O, and a uniform background cancels any charge. Its O are matched to the perfect film's by the least movement, which also names any vacant site, and a distance from the defect is from the nearest of that site and its H. r²SCAN and LAK are meta-GGAs, and HSE06 is a screened hybrid. A quadrupole coupling, as NMR sees it, is C_Q = eQV_zz/h, where V_zz is the largest principal value in size of the electric field gradient at the nucleus, with the atoms at rest and no spin. η is that tensor's asymmetry, from 0 to 1, and near 1 the sign of C_Q means little. Q is 2.85783 for ²H, −25.58 for ¹⁷O, 772 for ¹¹⁵In, 107 for ⁷¹Ga and 122 for ⁶⁷Zn, in mb (Pyykkö, Mol. Phys. 116, 1328, 2018), the last good to 8%. The cores are frozen, so their polarisation is left out. The atoms described are any H, any hydroxyl's O, the nearest metal to any H on metal and, where electrons are trapped, the nearby metal or pair of metals whose spheres gain most s electrons in r²SCAN. Beside an H, those must also match the metals that hold the electrons in our DFT code. If that leaves no O or no metal, the most changed one is added, which is that within 4 Å whose 1s level the defect moves most, up or down. In, Ga and Zn count as bonded to O within 2.65, 2.35 and 2.5 Å, and to H within 2.45, 2.2 and 2.25, and H to O within 1.3. Sites with no such form, which can be most of them, give no value. Two sites that lead to one form count once, and a quantity is over those that have it in all its methods.", "film's_making": "The film is modelled by 6 cubic, periodic and stoichiometric cells of 150 atoms, with no surface and no hydrogen of their own. A learned potential cooled each from a melt, at 30 K/ps from 1,900 to 700 K, at no pressure. Most compositions were cooled more slowly, but those like this one then tend to crystallise. 2 more of this film's cells were dropped for beginning to crystallise. r²SCAN relaxed the cells to zero pressure, though a cube keeps a shear stress of about 1 GPa, and aged them: it put a vacancy (neutral, and +2) or a proton at each O, or a hydride beside each metal atom, relaxed, undid that and relaxed again, and kept any form that was over 0.04 eV lower with no O–O or metal–metal bond. A wider search can still find lower ones. A sputtered or ALD film isn't made so, and its structure may differ.", "known_errors": "Against PySCF's r²SCAN with all electrons in 11 small molecules, the gradients at In, Ga and Zn were on average 10 to 12% too small with the usual potentials, and 2 to 4% with semicore ones, which free the next s and p shells. With either they were about 4% too small at O, and 3% too large at H. In four cells of amorphous InGaZnO₄, semicore potentials raised In's by 10%, Ga's by 9% and Zn's by 4%. No value here is corrected for that. In five defects' cells with the usual potentials, a cutoff of 600 eV or four k-points moved an element's in r²SCAN by under 1% on average. No larger cell was tried, and no second code has repeated a film.", "lab_check": "Against seven measured couplings of Zn, Ga and O in crystalline oxides and hydroxides, r²SCAN's median miss was 20%, which misses our bar of 15%, LAK's 20% and HSE06's 18%. r²SCAN's were 20 to 26% too small at three Ga, 43% at the one Zn, and up to 17% too large at three O. With semicore potentials, which we tried afterwards, its median miss was 18%. We found none at In or H, or in a film.", "summary_of": "Quadrupole couplings", "density_g/cm³": 5.92, "cells": 6, "the size of ²H's C_Q at a hydroxyl's H at charge +2, in MHz": {"values": 6, "how_many_of_those_are_of_a_form_that": {"leaves a lasting rearrangement of the film": 1}, "mean": {"r²SCAN": 0.2, "LAK": 0.198, "HSE06": 0.201}, "standard_deviation": {"r²SCAN": 0.054, "LAK": 0.056, "HSE06": 0.056}, "least": {"r²SCAN": 0.139, "LAK": 0.134, "HSE06": 0.139}, "most": {"r²SCAN": 0.279, "LAK": 0.278, "HSE06": 0.281}}, "the size of ²H's C_Q at an H on metal at charge +2, in MHz": {"values": 6, "how_many_of_those_are_of_a_form_that": {"leaves a lasting rearrangement of the film": 1}, "mean": {"r²SCAN": 0.047, "LAK": 0.049, "HSE06": 0.049}, "standard_deviation": {"r²SCAN": 0.009, "LAK": 0.009, "HSE06": 0.009}, "least": {"r²SCAN": 0.031, "LAK": 0.032, "HSE06": 0.033}, "most": {"r²SCAN": 0.056, "LAK": 0.058, "HSE06": 0.059}}, "the size of ²H's C_Q at an H on metal at charge 0, in MHz": {"values": 12, "mean": {"r²SCAN": 0.06, "LAK": 0.062, "HSE06": 0.062}, "standard_deviation": {"r²SCAN": 0.015, "LAK": 0.016, "HSE06": 0.016}, "least": {"r²SCAN": 0.041, "LAK": 0.042, "HSE06": 0.043}, "most": {"r²SCAN": 0.09, "LAK": 0.092, "HSE06": 0.093}, "mean_by_the_atom's_neighbours,_or_for_a_hydroxyl's_H_by_its_O's": {"InZn (4 values)": {"r²SCAN": 0.059, "LAK": 0.061, "HSE06": 0.061}, "Zn2 (4 values)": {"r²SCAN": 0.06, "LAK": 0.062, "HSE06": 0.062}}}, "the size of ¹⁷O's C_Q at a hydroxyl's O at charge +2, in MHz": {"values": 6, "how_many_of_those_are_of_a_form_that": {"leaves a lasting rearrangement of the film": 1}, "mean": {"r²SCAN": 4.97, "LAK": 5.15, "HSE06": 5.03}, "standard_deviation": {"r²SCAN": 1.22, "LAK": 1.09, "HSE06": 1.27}, "least": {"r²SCAN": 3.39, "LAK": 3.47, "HSE06": 3.46}, "most": {"r²SCAN": 7.09, "LAK": 6.8, "HSE06": 7.27}}, "the size of ¹⁷O's C_Q at the most changed O within 4 Å at charge 0, in MHz": {"values": 6, "mean": {"r²SCAN": 3.72, "LAK": 3.47, "HSE06": 3.89}, "standard_deviation": {"r²SCAN": 1.06, "LAK": 0.96, "HSE06": 1.14}, "least": {"r²SCAN": 2.27, "LAK": 2.09, "HSE06": 2.41}, "most": {"r²SCAN": 4.73, "LAK": 4.29, "HSE06": 5.01}}, "the size of ⁶⁷Zn's C_Q at the nearest metal to an H on metal at charge +2, in MHz": {"values": 5, "how_many_of_those_are_of_a_form_that": {"leaves a lasting rearrangement of the film": 1}, "mean": {"r²SCAN": 13.5, "LAK": 13.7, "HSE06": 13.8}, "standard_deviation": {"r²SCAN": 6.0, "LAK": 6.0, "HSE06": 6.0}, "least": {"r²SCAN": 6.3, "LAK": 6.6, "HSE06": 6.7}, "most": {"r²SCAN": 22.6, "LAK": 22.8, "HSE06": 22.9}}, "the size of ⁶⁷Zn's C_Q at the nearest metal to an H on metal at charge 0, in MHz": {"values": 10, "mean": {"r²SCAN": 20.9, "LAK": 21.3, "HSE06": 21.5}, "standard_deviation": {"r²SCAN": 14.2, "LAK": 14.5, "HSE06": 14.6}, "least": {"r²SCAN": 9.1, "LAK": 9.4, "HSE06": 9.4}, "most": {"r²SCAN": 54.2, "LAK": 55.5, "HSE06": 55.5}}}